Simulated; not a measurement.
{"formula": "SrMgFe(PO4)2", "space_group": "P-1", "property": "altermagnetism and spin splitting", "method": {"name": "r²SCAN+U (U = 2.5 eV on Fe)", "program": "dft", "known_error": "Its classing of a given order agreed with a second analysis for all 137 antiferromagnets in our tests, so it is as sure as the calculated order and structure."}, "notes": ["The remaining notes are on the crystal's structure and ground state.", "In our tests on oxides, the gap in r²SCAN with a U missed measured ones by 0.5 eV on average, and was about as often too wide as too narrow.", "r²SCAN+U can choose the wrong magnetic order, or give one to a crystal that really has none."], "structure": {"cell": {"a": 5.528, "b": 6.667, "c": 9.347, "alpha": 109.94, "beta": 101.43, "gamma": 98.19}, "sites": [["Sr", "2i", 0.2441, 0.2013, 0.4461], ["Mg", "2i", 0.4978, 0.4084, 0.1498], ["Fe", "2i", 0.1318, 0.8448, 0.0557], ["P", "2i", 0.1123, 0.5774, 0.2671], ["P", "2i", 0.3414, 0.026, 0.8009], ["O", "2i", 0.117, 0.9493, 0.8606], ["O", "2i", 0.1251, 0.416, 0.1039], ["O", "2i", 0.1483, 0.4778, 0.7036], ["O", "2i", 0.1662, 0.8096, 0.2696], ["O", "2i", 0.2486, -0.0025, 0.63], ["O", "2i", 0.3321, 0.5469, 0.3818], ["O", "2i", 0.4577, 0.1138, 0.1825], ["O", "2i", 0.4794, 0.2683, 0.913]], "relaxed_in": "r²SCAN+U (U = 2.5 eV on Fe)", "starting_structure": "a calculated one from the Materials Project"}, "values": {"is_altermagnet": false, "largest_spin_moment_within_a_sphere_μB": 3.39}, "ground_state": {"method": "r²SCAN+U", "program": "dft", "energy_above_hull_meV_per_atom": 8, "magnetic_order": "antiferromagnetic"}, "notes_on_the_results": {"notes": ["In the calculated order, spins are parallel out to 3.04 Å, and opposed in all of the Fe–Fe pairs at 4.31 Å and in all at 4.76 Å. The real crystal's pattern can be another.", "It isn't an altermagnet, since a translation takes one spin's atoms to the other's, which makes the two spins' bands the same at every k-point. None of the orders that were searched is one."]}}